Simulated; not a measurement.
{"formula": "Pd(BF4)F", "space_group": "P4/n", "property": "lattice thermal conductivity", "of": {"temperature_K": 300}, "method": {"name": "the phonons' Boltzmann equation with three-phonon, four-phonon and isotope scattering but none by spins, and wave-like tunnelling between branches, on forces from r²SCAN", "program": "The DFT code, and phono3py 4.13, with our own scripts for the force constants, the four-phonon rates and the isotopes' scattering", "known_error": "In our test of r²SCAN near 300 K on 44 crystals that are bonded in three dimensions, it lay typically 13% above single crystals' measured values and 50% above polycrystals', and one in ten was off by a factor of 2. None of those was a metal or a magnet, or held hydrogen. Our first tests had four-phonon rates from the quartic constants alone. With this record's method, on r²SCAN's or r²SCAN+rVV10's forces from the DFT code, 68 crystals' conductivities near 300 K lay a median of 12% above their measured values, and missed them by a factor of 1.3 on average. Most of those have no molecular ion."}, "notes": ["The crystal is taken as perfectly ordered, and any mixing of its elements on one kind of site, as in a solid solution, would usually lower the conductivity, and greatly if their masses differ widely.", "The conductivity is a mean over directions, for the perfect lattice as it is at 0 K, whether or not that survives to this temperature.", "The force constants were fitted to the forces in 50 randomly displaced supercells, with Born charges found by perturbation theory with PBEsol+U, on the crystal as relaxed in that, with a U of 3.5 eV on Pd.", "The strongest bonds set the cubic forces' share, which says little of a loosely held atom.", "The carriers' medians are weighted by the heat that each mode carries, and that of the free path needn't be the product of the other two. These medians follow whichever modes still carry the heat, so more scattering can raise them.", "Branches are counted from the lowest at each wavevector.", "The phonons' mesh has 539 wavevectors, and a listed mode's share of the heat is that of all its equivalent wavevectors together. The modes nearest Γ also stand for the longer waves that the mesh misses, so their shares, and those of the lowest frequencies, depend on the mesh. The four-phonon rates are sampled at random, so the lifetime and share of a mode that is scattered mostly that way can be far off.", "Tunnelling between branches is in the conductivity, and is left out of the shares of the heat and of the medians.", "An element's sites are numbered in the order in which the structure lists them.", "The heat capacity and the diffusivity too are the vibrations' alone.", "Wavevectors q are in the reciprocal axes of the conventional cell.", "The remaining notes are on the crystal's structure and ground state.", "r²SCAN can choose the wrong magnetic order, or give one to a crystal that really has none."], "caution": "The crystal's structure or ground state is in some doubt; see the notes after the results.", "structure": {"origin_choice": 2, "cell": {"a": 6.504, "c": 4.145}, "sites": [["Pd", "2c", 0.25, 0.25, 0.183], ["B", "2a", 0.25, 0.75, 0], ["F", "2c", 0.25, 0.25, 0.6833], ["F", "8g", 0.0876, 0.6827, 0.8041]], "relaxed_in": "r²SCAN", "starting_structure": "a calculated one, made by putting other elements into a structure from the Materials Project or the Crystallography Open Database and relaxing it with the learned potential PET-OMat"}, "values": {"conductivity_W_per_m_K": 3.2, "conductivity_by_axis_W_per_m_K": {"a": 2.7, "b": 2.7, "c": 4.0}, "isotopically_pure_conductivity_W_per_m_K": 3.2, "conductivity_in_100_nm_grains_W_per_m_K": 2.8, "conductivity_by_axis_within_one_100_nm_grain_W_per_m_K": {"a": 2.3, "b": 2.3, "c": 3.7}, "frequency_below_which_heat_is_carried_in_100_nm_grains_cm-1": {"50%": 64, "90%": 181}, "percent_of_heat_by_the_lowest_three_branches_in_100_nm_grains": 54, "lattice_thermal_diffusivity_mm2_per_s": 1.3, "isochoric_heat_capacity_MJ_per_m3_K": 2.43, "heat_carriers": {"median_free_path_nm": 9.6, "median_speed_km_per_s": 2.6, "median_lifetime_ps": 3.6, "percent_of_heat_capacity_that_carries_half_the_heat": 3.0}, "frequency_below_which_heat_is_carried_cm-1": {"50%": 59, "90%": 181}, "percent_of_heat_by_frequency_cm-1": {"0 to 25": 9, "25 to 50": 32, "50 to 75": 23, "75 to 100": 9, "100 to 125": 4, "125 to 150": 9, "150 to 175": 2, "175 to 200": 5, "200 to 225": 2, "over 225": 5}, "percent_of_heat_by_branch": {"1": 23, "2": 23, "3": 12, "4": 6, "5": 3, "6": 2, "7 to 42": 30}, "modes_that_carry_the_most_heat": [{"branch": 2, "at": "q = (1/7, 0, 1/11)", "equivalent_wavevectors": 8, "frequency_cm-1": 36, "speed_km_per_s": 4.2, "lifetime_ps": 7.3, "percent_of_heat": 2.5}, {"branch": 2, "at": "q = (1/7, 0, 0)", "equivalent_wavevectors": 4, "frequency_cm-1": 11, "speed_km_per_s": 2.0, "lifetime_ps": 44, "percent_of_heat": 2.0}, {"branch": 3, "at": "q = (1/7, 0, 1/11)", "equivalent_wavevectors": 8, "frequency_cm-1": 47, "speed_km_per_s": 5.1, "lifetime_ps": 3.7, "percent_of_heat": 1.9}, {"branch": 3, "at": "q = (1/7, 0, 0)", "equivalent_wavevectors": 4, "frequency_cm-1": 35, "speed_km_per_s": 4.5, "lifetime_ps": 7.8, "percent_of_heat": 1.8}, {"branch": 2, "at": "q = (1/7, 1/7, 1/11)", "equivalent_wavevectors": 8, "frequency_cm-1": 41, "speed_km_per_s": 3.9, "lifetime_ps": 6.7, "percent_of_heat": 1.8}, {"branch": 1, "at": "q = (1/7, 1/7, 1/11)", "equivalent_wavevectors": 8, "frequency_cm-1": 35, "speed_km_per_s": 3.8, "lifetime_ps": 6.9, "percent_of_heat": 1.7}, {"branch": 1, "at": "q = (1/7, 0, 1/11)", "equivalent_wavevectors": 8, "frequency_cm-1": 15, "speed_km_per_s": 1.8, "lifetime_ps": 26, "percent_of_heat": 1.5}, {"branch": 3, "at": "q = (1/7, 1/7, 1/11)", "equivalent_wavevectors": 8, "frequency_cm-1": 48, "speed_km_per_s": 4.8, "lifetime_ps": 3.6, "percent_of_heat": 1.4}], "heat_capacity_weighted_anharmonic_linewidth_percent_of_frequency": 3.2, "that_linewidth_without_four_phonon_scattering_percent": 2.1, "cubic_forces_at_classical_thermal_displacements_percent_of_harmonic": 17, "four_phonon_percent_of_heat_carrying_phonons_scattering": 24, "tunnelling_percent_of_conductivity": 10}, "ground_state": {"method": "r²SCAN", "program": "dft", "energy_above_hull_meV_per_atom": 0, "magnetic_order": "antiferromagnetic"}, "notes_on_the_results": {"notes": ["The isotopes' scattering is by Tamura's formula, with each atom's density of modes from our own sum over 23,809 wavevectors, in place of phono3py's widths.", "The four-phonon rates are our own sum of the golden rule. Beside the quartic constants, their amplitude has the cubic ones in second order, which cancel much of the quartic term where stiff bonds swing. Here four-phonon scattering still gives much of the mean linewidth. Small errors in the fitted constants can spoil that cancellation, so the linewidth may be too high, and the conductivity too low.", "Resonances, which the three-phonon rates already count, are subtracted from the four-phonon ones, and a rate that then falls below zero is set to zero.", "The forces are those of the antiferromagnetic state that was calculated, at 0 K. Its spins then have less symmetry than the crystal, so the fit averages the force constants over their domains, and misses the harmonic forces by 1.7%. Heat that the spins carry is left out, and so is their scattering of phonons. That scattering would lower the lattice's part, above all where the spins are disordered. In our test at 300 K, MnF₂, MnO and MnTe, and NiO and Fe₂O₃ with a U, came out at 0.7 to 1.4 times their measured conductivities, but Cr₂O₃ at 3.4 times.", "The conductivity would be 38% higher without four-phonon scattering, and 2% lower in the relaxation-time approximation.", "Our own correction for the longest sound waves, which phono3py's mesh samples poorly, gives 7% of the conductivity.", "The grains' walls are taken to scatter every phonon. The conductivity in grains includes 0.31 W/(m K) of tunnelling, which was calculated again with the walls' scattering added to the modes' widths. The values by axis within one grain include tunnelling.", "Tunnelling isn't calculated again for the mean values without four-phonon scattering and with one isotope of each element, but is held at 0.31 W/(m K).", "By the fitted force constants, the lowest optical mode at Γ is 63 cm⁻¹, moving the atoms mostly perpendicular to c, with 61% of its kinetic energy on Pd and 36% on F (24% on F2 and 12% on F1); and the lowest mode of the waves that double the cell, at X, is 39 cm⁻¹, with 48% of its kinetic energy on F (39% on F2) and 47% on Pd. Under 40 cm⁻¹ the fit can be off by tens of cm⁻¹, and can hide a weak instability. A mode can be low because its atoms are heavy, so these shares needn't show which atom is held most loosely.", "A separate calculation of its harmonic spectrum, by frozen waves, found no imaginary mode at its own wavevectors.", "The remaining notes are on the crystal's structure and ground state.", "Without a U, the gap in r²SCAN of a compound with moments on an open d shell can be several times too narrow."]}, "run_times": {"this_property": ["Drawing of randomly displaced supercells: 3 s on 4 vCPUs (Intel Xeon).", "r²SCAN single point, 54 runs (spin-polarised): from 23 s (84 atoms, 2×2×2 k-mesh) to 2.3 min (140 atoms, 9 k-points) on 16 vCPUs (AMD EPYC), summing to 49 min.", "PBEsol+U single point (28 atoms, 3×3×3 k-mesh, spin-polarised): 13 s on 4 vCPUs (AMD EPYC).", "PBEsol+U single point (28 atoms, 96 k-points, spin-polarised): 12 s on 16 vCPUs (AMD EPYC).", "PBEsol+U relaxation (28 atoms, 3×3×3 k-mesh, spin-polarised, 7 steps): 13 s on 16 vCPUs (AMD EPYC).", "PBEsol+U single point with band energies, 2 runs (28 atoms, 96 k-points, spin-polarised): 21 s (bands at 44 k-points) and 25 s (bands at 77 k-points) on 16 vCPUs (AMD EPYC).", "PBEsol+U DFPT permittivity and Born charges with their ground state (28 atoms, 45 k-points, further k-points of its own for the field's response, spin-polarised): 96 s on 16 vCPUs (AMD EPYC).", "phono3py and our own script, phonon Boltzmann transport with three-phonon scattering and randomly sampled four-phonon processes, after a fit of force constants to given forces (14 atoms, 539 three-phonon q-points): 9.8 min on 16 vCPUs (AMD EPYC).", "Together these used 16 vCPU-hours."]}}